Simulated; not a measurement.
{"formula": "Ti2O", "space_group": "Cmcm", "property": "relaxed structure and formation energy", "method": {"name": "r²SCAN", "program": "dft", "known_error": "On oxides and halides in our tests, it missed measured formation enthalpies by 0.07 eV per atom and volumes by 1% on average. Its competing phases and elements may have used any of our builds. Put on one zero, their energies agreed within 0.13 meV per atom in nine of ten, but about one magnetic run in fifty ended in another state."}, "notes": ["A learned potential took the relaxation's first steps, and DFT finished it. No distortion of lower symmetry was looked for, except any that an order of spins or orbitals brings, so the crystal may be unstable against one.", "The hull is built from a list of measured and predicted phases of these elements, in the same method. Most of those were relaxed by a learned potential and then loosely by DFT, which in a few left the potential's cell as it was.", "In our tests the cohesive energies of 22 transition metals missed by 0.4 eV per atom on average, and a compound carries its elements' errors in proportion.", "The states at the Fermi level are averaged over about 0.1 eV.", "A label such as Ti1 counts that element's sites, in the structure's order.", "The formation energy is relative to ω-Ti (lower in r²SCAN than its usual form) and O₂ molecules."], "caution": "Some of these results are doubtful; see the notes after them.", "values": {"formation_energy_eV_per_atom": -1.937, "energy_above_hull_meV_per_atom": 49, "cohesive_energy_eV_per_atom": 6.01, "band_gap_eV": 0.0, "states_at_fermi_level_per_eV_per_atom": 0.34, "unenhanced_sommerfeld_coefficient_mJ_per_K2_per_mol_of_atoms": 0.8, "density_g_per_cm3": 5.16, "volume_Å3_per_atom": 11.98, "magnetic_order": "none", "dimensions_of_bonding": 3, "is_polar": false, "nearest_neighbours_Å": {"Ti–O": 2.07}, "neighbours": {"Ti1": "2 O at 2.07 Å (88° apart) and 11 Ti (2 at 2.54 and 9 at 2.88 to 3.06 Å)", "Ti2": "4 O (2 at 2.13 and 2 at 2.23 Å) and 13 Ti at 2.88 to 3.17 Å", "O": "6 Ti (2 at 2.07, 2 at 2.13 and 2 at 2.23 Å) [OTi₆ octahedron, angles 85 to 94°]"}, "lowest_mixture_of_other_formulas": [{"formula": "Ti3O", "space_group": "Cmmm", "share_of_atoms": 0.667, "formation_energy_eV_per_atom": -1.531, "structure_is_from": "our own calculations"}, {"formula": "TiO", "space_group": "P-62m", "share_of_atoms": 0.333, "formation_energy_eV_per_atom": -2.804, "structure_is_from": "the Materials Project"}], "energy_above_that_mixture_meV_per_atom": 18}, "measured": ["Measured on Ti2O (hexagonal, P-3m1): density 5 g/cm³ (X-ray density)."], "structure": {"cell": {"a": 2.878, "b": 11.241, "c": 4.443}, "sites": [["Ti", "4c", 0, 0.0551, 0.25], ["Ti", "4c", 0, 0.3274, 0.25], ["O", "4c", 0, 0.6881, 0.25]], "relaxed_in": "r²SCAN", "before_relaxation": {"source": "a calculated one from the Open Quantum Materials Database", "space_group": "Cmcm", "cell": {"a": 2.881, "b": 11.251, "c": 4.4}, "sites": [["Ti", "4c", 0, 0.0532, 0.25], ["Ti", "4c", 0, 0.3266, 0.25], ["O", "4c", 0, 0.6869, 0.25]]}}, "notes_on_the_results": {"notes": ["Through its 2 O, Ti1 shares an edge with 1 Ti, and corners with 8 Ti (Ti–O–Ti 87 to 179°). Through its 4 O, Ti2 shares edges with 5 Ti, and corners with 10 Ti (Ti–O–Ti 85 to 179°).", "The crystal lies 49 meV per atom above another structure of this formula, one built by analogy with a form of Ti₆O₂N, in space group Pnnm. That structure has a formation energy of −1.986 eV per atom and 12.1 Å³ per atom, and is listed with 18 atoms in its primitive cell. On its own mesh of k-points, that structure's gap is zero in r²SCAN.", "The Ti₃O in the mixture lies 6 meV per atom below a measured form, which is in space group P-31c (COD 1529954).", "Another structure of this formula, one from the Materials Project in space group P-3m1, lies 42 meV per atom below the crystal.", "No lower state came from starting with parallel or opposed spins."]}, "run_times": {"relaxation_and_ground_state": ["The learned potential PET-MAD, first guess at the structure, which DFT may not use (6 atoms): 12 s on 4 vCPUs (AMD EPYC).", "r²SCAN single point, 10 runs: from 7 s (6 atoms, 480 k-points, light settings) to 26 s (12 atoms, 240 k-points, spin-polarised, light settings) on 4 vCPUs (AMD EPYC), summing to 2.3 min.", "r²SCAN single point, 2 runs (12 atoms, 240 k-points, spin-polarised, light settings): 12 to 14 s each on 16 vCPUs (AMD EPYC).", "r²SCAN relaxation (6 atoms, 560 k-points, 5 steps): 16 s on 4 vCPUs (AMD EPYC).", "r²SCAN single point with band energies (6 atoms, 756 k-points, bands at 491 k-points): 7 s on 16 vCPUs (AMD EPYC).", "Together these used 20 vCPU-minutes."]}}